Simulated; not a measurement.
{"formula": "Sc3MnGa3Si2", "space_group": "P-62m", "property": "altermagnetism and spin splitting", "method": {"name": "r²SCAN", "program": "dft", "known_error": "Its classing of a given order agreed with a second analysis for all 137 antiferromagnets in our tests, so it is as sure as the calculated order and structure."}, "notes": ["The remaining notes are on the crystal's structure and ground state.", "r²SCAN can give a metal moments that are too large, or that the real one lacks, and can choose the wrong order."], "structure": {"cell": {"a": 6.641, "c": 3.969}, "sites": [["Sc", "3f", 0.4191, 0, 0], ["Mn", "1a", 0, 0, 0], ["Ga", "3g", 0.7527, 0, 0.5], ["Si", "2d", "1/3", "2/3", 0.5]], "relaxed_in": "r²SCAN", "starting_structure": "a calculated one from the Alexandria database"}, "values": {"is_altermagnet": false, "largest_spin_moment_within_a_sphere_μB": 3.11}, "ground_state": {"method": "r²SCAN", "program": "dft", "energy_above_hull_meV_per_atom": 56, "magnetic_order": "antiferromagnetic"}, "notes_on_the_results": {"notes": ["In the calculated order, spins are opposed in all of the Mn–Mn pairs at 3.97 Å. The real crystal's pattern can be another.", "It isn't an altermagnet, since a translation takes one spin's atoms to the other's, which makes the two spins' bands the same at every k-point. None of the orders that were searched is one."]}}